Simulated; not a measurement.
{"material": "amorphous Ta₅₁Zr₄₉ oxide", "family": "optical oxide films and glasses", "design": {"base": "Ta", "second": "Zr", "second_percent": 49, "third": null, "third_percent": 0, "fourth": null, "fourth_percent": 0}, "nominal_atomic_percent": {"O": 69.28, "Ta": 15.67, "Zr": 15.05}, "method": "One cell of this glass, which learned potentials quenched from the melt and DFT then relaxed. One cell's values scatter about the glass's. Springs kept the hot anions from pairing. So fast a quench leaves more disorder than a real glass has, and the composition may really crystallise or unmix. VASP then calculated the cells in r²SCAN+rVV10 at one k-point, without spin. A cell counts as relaxed if no force is over 0.15 eV/Å. A learned potential proposes how the ions follow a strain or a field, and directions in which it slides are pinned. That can leave one cell's modulus a fifth too high. The moduli are Voigt's averages, an upper bound. Neighbours are counted within 1.32 times the cation's usual distance to its three nearest anions, and their means are over the cations. The mean bond length averages each kind of bond's median. The formation energy is from the elements' crystals and molecules, whose runs had their own cutoff and k-meshes, with no correction. The electrons' responses are plain r²SCAN's. The spectrum is of independent electrons on a finer mesh, with the empty bands raised by HSE06's shift. Tauc's line is fitted where α is 30,000 to 200,000 per cm, and no gap is given where it ends well below the cells' lowest transitions. The index is at 633 nm, from ε∞ in a finite field, with that spectrum's dispersion.", "check_against_measurements": {"summary": "Against measurements on dense films and bulk glasses of oxides and oxynitrides, this method's mean error, and its root-mean-square error in a change, were: density 1% low and 5% (45 cases); Young's modulus 18% low and 21% (29 cases); index 1% high and 3% (34 cases); dielectric constant κ 3% low and 37% (76 cases); Tauc gap 13% low and 23% (31 cases, and 1 with no value). Over amorphous materials of all sorts, they were 1% high and 2% for 50 bond lengths, and 1% high and 13% for 53 coordination numbers. No formation energy or thermal conductivity was compared.", "properties": {"density": {"bar": "met", "least_change_taken_as_resolved": "12%"}, "Young's modulus": {"bar": "missed, with an error in a change of 21% (23% among films), against a bar of 11% and 64% for predicting no change", "least_change_taken_as_resolved": "26%"}, "refractive index": {"bar": "missed, with an error in a change of 4.1% among films, against a bar of 3.5% and 19% for predicting no change", "least_change_taken_as_resolved": "7%"}, "dielectric constant κ": {"bar": "missed, with an error in a change of 37% (45% among films), against a bar of 15% and 90% for predicting no change", "least_change_taken_as_resolved": "57%"}, "Tauc gap": {"bar": "missed, with an error in a change of 23%, against a bar of 9% and 39% for predicting no change", "least_change_taken_as_resolved": "26%"}, "mean bond length": {"bar": "missed, with an error in a change of 2.7% among films, against a bar of 2% and 22% for predicting no change", "least_change_taken_as_resolved": "4%"}, "mean coordination number": {"bar": "missed, with an error in a change of 13% (15% among films), against a bar of 10% and 69% for predicting no change", "least_change_taken_as_resolved": "17%"}}}, "known_limit": "In the comparison with measurements, five of nine films with much La or Zr had a calculated κ of 1.6 to 1.8 times the measured one, though two of LaLuO₃ had a third too little. So a rise in κ that comes from adding either may not be real.", "atoms_in_the_cell": {"O": 70, "Ta": 16, "Zr": 15}, "density_g_per_cm3": 6.844, "youngs_modulus_gpa": 124.545, "mean_coordination": 6.258, "mean_bond_length_angstrom": 2.059, "formation_energy_ev_per_atom": -3.32, "bulk_modulus_gpa": 101.467, "shear_modulus_gpa": 48.071, "failures": [], "structure_from_the_learned_potential": {"cubic_cell_side_angstrom": 10.986, "positions_angstrom": {"O": [[9.491, 6.122, 7.996], [2.885, 9.365, 3.744], [6.783, 5.933, 1.394], [1.993, 9.133, 6.113], [7.587, 9.762, 9.048], [8.271, 3.919, 6.724], [8.244, 8.0, 7.054], [4.456, 4.647, 2.008], [5.935, 7.452, 8.474], [4.337, 8.056, 5.602], [10.544, 3.761, 7.97], [10.956, 0.782, 9.383], [7.122, 8.045, 4.729], [9.302, 10.503, 6.914], [0.432, 9.427, 1.939], [0.617, 10.947, 4.282], [5.955, 9.421, 1.637], [6.326, 10.047, 6.389], [3.288, 7.6, 8.72], [4.896, 1.788, 8.198], [7.386, 1.136, 7.665], [0.897, 0.822, 6.798], [0.843, 3.389, 10.304], [6.758, 3.705, 8.697], [9.577, 4.753, 10.465], [5.215, 5.579, 6.67], [1.478, 4.014, 1.856], [7.155, 8.108, 10.948], [2.579, 0.11, 9.492], [4.799, 3.103, 5.876], [7.336, 2.252, 5.024], [1.896, 3.146, 6.587], [6.381, 1.003, 10.26], [1.173, 0.789, 1.015], [7.652, 5.871, 9.614], [5.318, 2.486, 2.923], [10.052, 2.498, 1.164], [4.539, 4.85, 9.666], [5.021, 7.214, 3.048], [4.172, 7.533, 0.251], [9.526, 5.039, 2.061], [9.091, 7.696, 2.094], [3.146, 0.858, 5.579], [6.572, 3.372, 0.473], [2.89, 5.118, 7.528], [9.311, 5.71, 5.065], [6.688, 4.943, 4.024], [1.043, 7.078, 3.429], [2.522, 2.58, 8.921], [2.491, 1.262, 3.074], [4.04, 10.358, 7.484], [8.801, 2.456, 9.539], [0.857, 6.536, 6.016], [10.95, 8.342, 7.742], [5.349, 0.072, 4.06], [3.057, 9.909, 1.083], [0.128, 6.538, 0.578], [7.155, 0.584, 1.695], [1.081, 5.804, 9.154], [2.574, 3.45, 4.25], [7.855, 2.885, 2.672], [5.214, 9.852, 10.026], [3.523, 5.826, 4.73], [9.885, 8.578, 5.193], [3.613, 2.352, 0.338], [9.42, 7.798, 10.072], [8.696, 0.055, 10.842], [8.042, 10.782, 4.226], [10.467, 2.843, 4.577], [1.25, 8.672, 10.228]], "Ta": [[10.036, 6.909, 6.256], [8.664, 4.299, 8.696], [7.759, 7.66, 8.845], [6.859, 10.21, 0.123], [0.199, 7.465, 9.369], [7.982, 9.491, 5.584], [10.83, 4.153, 0.975], [5.615, 7.581, 1.346], [10.932, 7.665, 2.08], [4.439, 6.189, 8.371], [3.388, 4.262, 5.793], [6.739, 1.133, 3.525], [1.305, 4.068, 8.421], [6.218, 4.166, 2.328], [1.97, 10.498, 2.455], [1.416, 1.431, 10.335]], "Zr": [[3.215, 3.04, 2.235], [8.183, 2.018, 0.573], [2.351, 7.534, 4.924], [2.842, 1.067, 7.546], [1.281, 1.851, 4.858], [0.233, 10.048, 6.082], [8.638, 6.338, 0.568], [3.251, 9.127, 10.172], [5.842, 10.858, 8.284], [9.025, 0.483, 8.788], [6.532, 2.792, 6.894], [8.783, 3.787, 4.545], [4.161, 10.071, 5.385], [5.668, 6.68, 4.88], [5.088, 2.885, 10.04]]}}, "structure_relaxed_by_dft": {"cubic_cell_side_angstrom": 10.931, "positions_angstrom": {"O": [[9.438, 6.164, 8.025], [2.897, 9.271, 3.742], [6.732, 5.902, 1.363], [2.014, 9.091, 6.089], [7.583, 9.701, 8.979], [8.218, 3.995, 6.729], [8.22, 7.954, 6.954], [4.375, 4.651, 1.955], [5.922, 7.426, 8.367], [4.347, 7.979, 5.632], [10.489, 3.806, 7.963], [0.022, 0.877, 9.335], [7.104, 7.996, 4.645], [9.241, 10.445, 6.821], [0.414, 9.28, 1.987], [0.623, 10.861, 4.241], [5.915, 9.395, 1.628], [6.319, 9.996, 6.327], [3.247, 7.587, 8.652], [4.87, 1.773, 8.091], [7.381, 1.157, 7.601], [0.857, 0.825, 6.763], [0.863, 3.416, 10.287], [6.679, 3.666, 8.663], [9.412, 4.676, 10.548], [5.2, 5.475, 6.64], [1.474, 3.955, 1.877], [7.112, 8.064, 10.892], [2.577, 0.124, 9.471], [4.807, 3.04, 5.77], [7.382, 2.306, 4.929], [1.899, 3.122, 6.582], [6.303, 1.007, 10.175], [1.128, 0.718, 1.044], [7.579, 5.852, 9.555], [5.273, 2.477, 2.881], [10.011, 2.458, 1.169], [4.486, 4.848, 9.633], [4.976, 7.181, 3.047], [4.133, 7.466, 0.228], [9.525, 4.935, 2.313], [8.951, 7.605, 2.156], [3.121, 0.838, 5.564], [6.462, 3.351, 0.425], [2.874, 5.118, 7.489], [9.273, 5.708, 5.048], [6.657, 4.92, 3.954], [1.041, 6.921, 3.486], [2.589, 2.611, 8.901], [2.489, 1.215, 3.075], [4.028, 10.294, 7.46], [8.756, 2.454, 9.454], [0.877, 6.497, 6.064], [10.888, 8.372, 7.717], [5.343, 0.107, 4.065], [3.058, 9.837, 1.093], [0.028, 6.445, 0.67], [7.106, 0.612, 1.642], [1.082, 5.808, 9.155], [2.564, 3.415, 4.241], [7.795, 2.901, 2.558], [5.207, 9.78, 9.947], [3.541, 5.766, 4.69], [9.872, 8.519, 5.115], [3.493, 2.27, 0.336], [9.372, 7.779, 10.053], [8.65, 0.086, 10.741], [8.039, 10.74, 4.126], [10.444, 2.844, 4.495], [1.235, 8.636, 10.248]], "Ta": [[9.998, 6.887, 6.245], [8.575, 4.294, 8.652], [7.747, 7.64, 8.76], [6.824, 10.174, 0.11], [0.199, 7.461, 9.331], [7.957, 9.451, 5.492], [10.758, 4.14, 1.055], [5.564, 7.553, 1.341], [10.807, 7.546, 2.21], [4.413, 6.176, 8.328], [3.407, 4.219, 5.778], [6.732, 1.15, 3.49], [1.311, 4.068, 8.411], [6.139, 4.158, 2.249], [1.943, 10.402, 2.468], [1.472, 1.473, 10.367]], "Zr": [[3.216, 2.99, 2.254], [8.138, 2.05, 0.52], [2.371, 7.461, 4.933], [2.818, 1.054, 7.53], [1.27, 1.839, 4.837], [0.246, 9.987, 6.048], [8.563, 6.359, 0.555], [3.238, 9.094, 10.118], [5.84, 10.804, 8.218], [9.056, 0.5, 8.699], [6.538, 2.81, 6.81], [8.808, 3.86, 4.297], [4.153, 10.008, 5.368], [5.673, 6.615, 4.855], [4.992, 2.853, 9.931]]}}, "run_times": ["melt and quench on the learned potential PET-MAD-S 1.6 (with VASP's single points, to correct its pressure), 6 runs (101 to 104 atoms): 6,889 to 23,918 s each on 4 vCPUs (AMD EPYC).", "r²SCAN+rVV10 relaxation in VASP, 6 runs (101 to 104 atoms): 391 to 1,819 s each on 16 vCPUs (AMD EPYC, Intel Xeon).", "r²SCAN response to a field in VASP, 4 runs (101 to 104 atoms): 2,574 to 5,003 s each on 16 vCPUs (AMD EPYC).", "r²SCAN+rVV10 force constants in VASP, 4 runs (101 to 104 atoms): 647 to 906 s each on 16 vCPUs (AMD EPYC).", "r²SCAN+rVV10 elastic constants in VASP, 6 runs (101 to 104 atoms): 787 to 1,692 s each on 16 vCPUs (AMD EPYC, Intel Xeon).", "HSE06 levels in VASP, 4 runs (101 to 104 atoms): 177 to 299 s each on 16 vCPUs (AMD EPYC, Intel Xeon).", "r²SCAN optical spectrum in VASP, 4 runs (101 to 104 atoms): 680 to 1,170 s each on 16 vCPUs (AMD EPYC)."]}